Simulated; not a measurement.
{"formula": "La2IrSn3", "space_group": "Cm", "property": "plasma frequency and Fermi velocity", "method": {"name": "r²SCAN", "program": "The DFT code and BoltzTraP2 26.3.1", "known_error": "In our tests on 28 metals, its plasma frequencies missed the measured ones by 13% in the median and were mostly too high, most of all in the magnets Fe and FeSn, at 1.7 and 2.6 times the measured."}, "notes": ["BoltzTraP2 interpolated the bands from 396 irreducible k-points. The sums over the Fermi surface are at 300 K, without spin–orbit coupling. The plasma frequency is Drude's, unscreened. All electrons are taken to have one mean free path λ, which isn't calculated. Correlations that make electrons heavier are left out."], "values": {"plasma_frequency_eV": 2.55, "rms_fermi_velocity_1e5_m_per_s": 3.0, "resistivity_times_mean_free_path_1e-16_ohm_m2": 24.7, "lowest_plasma_frequency_eV": 2.36, "highest_plasma_frequency_eV": 2.83, "resistivity_times_mean_free_path_along_best_axis_1e-16_ohm_m2": 21.5, "resistivity_times_mean_free_path_along_worst_axis_1e-16_ohm_m2": 27.3}, "structure": {"cell": {"a": 11.528, "b": 4.764, "c": 7.621, "beta": 130.49}, "sites": [["La", "2a", 0, 0, 0], ["La", "2a", 0.1273, 0, 0.6071], ["Ir", "2a", 0.3771, 0, 0.5806], ["Sn", "2a", 0.3812, 0, 0.222], ["Sn", "2a", 0.6745, 0, 0.9395], ["Sn", "2a", 0.7512, 0, 0.418]], "relaxed_in": "r²SCAN", "starting_structure": "a calculated one from the Alexandria database"}, "ground_state": {"method": "r²SCAN", "program": "dft", "energy_above_hull_meV_per_atom": 80, "magnetic_order": "none"}, "notes_on_the_results": {"notes": ["The plasma frequency is 2.83 eV at 14° from the normal to the bc plane, 2.42 along b and 2.36 at 14° from c, with a root mean square of 2.55. On their own k-mesh, these sums have 0.73 states per eV and atom at the Fermi level.", "The resistivity times λ is 21.5 × 10⁻¹⁶ Ω m² at 8° from the normal to the bc plane, 26.1 along b and 27.3 at 8° from c, with a harmonic mean of 24.7."]}, "run_times": {"this_property": ["r²SCAN single point with band energies (6 atoms, 288 k-points, bands at 137 k-points): 33 s on 4 vCPUs (AMD EPYC).", "r²SCAN single point with band energies, 2 runs (6 atoms, 288 k-points): 17 s (bands at 396 k-points) and 17 s (bands at 320 k-points) on 16 vCPUs (AMD EPYC).", "BoltzTraP2, band interpolation and Boltzmann transport, 2 runs (6 atoms): 2 s (4 bands, 137 irreducible k-points) and 2 s (5 bands, 396 irreducible k-points) on 4 vCPUs (AMD EPYC).", "Together these used 12 vCPU-minutes."]}}